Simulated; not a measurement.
{"formula": "HgTe", "space_group": "F-43m", "property": "the optical frequencies, with the atoms that move in each", "method": {"name": "lattice dynamics at Γ, starting from the crystal as relaxed in RPBE", "program": "our DFT code", "run_in": "RPBE", "as_run": ["Our DFT code calculated the vibrations at Γ by perturbation theory in RPBE, for the relaxed crystal."], "in_general": "The harmonic frequencies at the zone centre of the primitive cell are calculated in the ground state's own method and magnetic order, for a metal or an insulator. They leave out the longitudinal shift, anharmonicity and the rest of the zone, so they can't show that a crystal is stable. Against 15 or more crystals' measurements, r²SCAN's and HSE06's highest frequency was typically 2 or 3% off, more if soft. Our DFT code gives the force constants, or VASP the forces on displaced atoms, from which our own scripts take them. The scripts impose the crystal's symmetry and the acoustic sum rule, and find the modes."}, "notes": ["Our DFT code calculated the vibrations at Γ by perturbation theory in RPBE, for the relaxed crystal."], "values": {"lowest_optical_vibration_at_Γ_in_cm⁻¹": 86, "highest_vibration_at_Γ_without_the_longitudinal_shift_in_cm⁻¹": 86}, "structure": {"cell": {"a": 6.756}, "sites": [["Hg", "4a", 0, 0, 0], ["Te", "4c", 0.25, 0.25, 0.25]], "relaxed_in": "RPBE", "starting_structure": "a measured one from the Crystallography Open Database"}, "notes_on_the_results": {"notes": ["Optical vibrations at Γ in cm⁻¹: 86 (×3). Its kinetic energy is 61% Te and 39% Hg.", "Each element's frequency in cm⁻¹, if one of its atoms moved in every primitive cell, all in step, with the other atoms held, as a root mean square over sites and directions: Hg 54 and Te 67. The root mean square of all the frequencies at Γ, with the three acoustic ones as zero, is 61 cm⁻¹."]}, "run_times": {"this_calculation": ["Our DFT code, RPBE DFPT Γ-point phonons with their ground state (2 atoms, 14×14×14 k-mesh): 35 s on 4 vCPUs (Intel Xeon)."]}}